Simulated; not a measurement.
{"material": "amorphous Si₆₂Li₂₀P₁₃Mg₅ oxide", "family": "silicate glasses and oxynitrides", "design": {"base": "Si", "second": "Li", "second_percent": 20, "third": "P", "third_percent": 13, "fourth": "Mg", "fourth_percent": 5, "nitrogen": 0}, "nominal_atomic_percent": {"Li": 7.37, "Mg": 1.84, "O": 63.17, "P": 4.79, "Si": 22.84}, "method": "One cell of this glass, which learned potentials quenched from the melt and DFT then relaxed. One cell's values scatter about the glass's. Springs kept the hot anions from pairing. So fast a quench leaves more disorder than a real glass has, and the composition may really crystallise or unmix. VASP then calculated the cells in r²SCAN+rVV10 at one k-point, without spin. A cell counts as relaxed if no force is over 0.15 eV/Å. A learned potential proposes how the ions follow a strain or a field, and directions in which it slides are pinned. That can leave one cell's modulus a fifth too high. The moduli are Voigt's averages, an upper bound. Neighbours are counted within 1.32 times the cation's usual distance to its three nearest anions, and their means are over the cations. The mean bond length averages each kind of bond's median. The formation energy is from the elements' crystals and molecules, whose runs had their own cutoff and k-meshes, with no correction. The electrons' responses are plain r²SCAN's. The spectrum is of independent electrons on a finer mesh, with the empty bands raised by HSE06's shift. Tauc's line is fitted where α is 30,000 to 200,000 per cm, and no gap is given where it ends well below the cells' lowest transitions. The index is at 633 nm, from ε∞ in a finite field, with that spectrum's dispersion.", "check_against_measurements": {"summary": "Against measurements on dense films and bulk glasses of oxides and oxynitrides, this method's mean error, and its root-mean-square error in a change, were: density 1% low and 5% (45 cases); Young's modulus 18% low and 21% (29 cases); index 1% high and 3% (34 cases); dielectric constant κ 3% low and 37% (76 cases); Tauc gap 13% low and 23% (31 cases, and 1 with no value). Over amorphous materials of all sorts, they were 1% high and 2% for 50 bond lengths, and 1% high and 13% for 53 coordination numbers. No formation energy or thermal conductivity was compared.", "properties": {"density": {"bar": "met", "least_change_taken_as_resolved": "12%"}, "Young's modulus": {"bar": "missed, with an error in a change of 21% (23% among films), against a bar of 11% and 64% for predicting no change", "least_change_taken_as_resolved": "26%"}, "refractive index": {"bar": "missed, with an error in a change of 4.1% among films, against a bar of 3.5% and 19% for predicting no change", "least_change_taken_as_resolved": "7%"}, "dielectric constant κ": {"bar": "missed, with an error in a change of 37% (45% among films), against a bar of 15% and 90% for predicting no change", "least_change_taken_as_resolved": "45%"}, "Tauc gap": {"bar": "missed, with an error in a change of 23%, against a bar of 9% and 39% for predicting no change", "least_change_taken_as_resolved": "26%"}, "mean bond length": {"bar": "missed, with an error in a change of 2.7% among films, against a bar of 2% and 22% for predicting no change", "least_change_taken_as_resolved": "4%"}, "mean coordination number": {"bar": "missed, with an error in a change of 13% (15% among films), against a bar of 10% and 69% for predicting no change", "least_change_taken_as_resolved": "17%"}}}, "atoms_in_the_cell": {"Li": 8, "Mg": 2, "O": 62, "P": 4, "Si": 23}, "density_g_per_cm3": 2.373, "youngs_modulus_gpa": 64.692, "mean_coordination": 3.973, "mean_bond_length_angstrom": 1.713, "formation_energy_ev_per_atom": -2.804, "static_dielectric_constant": 5.195, "refractive_index": 1.508, "tauc_gap_ev": 6.962, "bulk_modulus_gpa": 50.954, "shear_modulus_gpa": 25.106, "electronic_dielectric_constant": 2.249, "hse06_gap_between_levels_at_gamma_ev": 6.055, "failures": [], "structure_from_the_learned_potential": {"cubic_cell_side_angstrom": 10.902, "positions_angstrom": {"Li": [[5.458, 3.534, 3.711], [10.594, 6.306, 5.004], [3.743, 3.521, 10.821], [4.759, 5.931, 8.767], [4.434, 4.089, 6.459], [9.481, 10.813, 1.686], [0.926, 0.577, 4.008], [3.972, 1.229, 2.702]], "Mg": [[6.445, 0.828, 1.29], [10.335, 9.221, 5.043]], "O": [[7.234, 4.981, 1.579], [4.003, 3.127, 2.5], [9.026, 6.987, 1.521], [0.482, 1.078, 8.033], [0.721, 10.557, 5.696], [10.561, 9.039, 1.223], [9.013, 3.319, 1.277], [10.068, 2.312, 10.015], [1.577, 3.793, 3.485], [5.559, 0.811, 10.476], [4.833, 1.868, 5.911], [9.549, 9.18, 8.067], [6.363, 7.289, 1.263], [0.083, 10.839, 10.365], [3.124, 8.322, 2.786], [2.958, 3.304, 5.501], [8.939, 10.485, 5.954], [2.358, 4.565, 1.055], [8.064, 7.226, 8.296], [5.559, 2.492, 8.561], [5.402, 10.749, 2.736], [7.581, 3.259, 9.99], [10.358, 6.753, 8.458], [2.67, 1.109, 6.716], [6.791, 6.756, 6.06], [5.163, 4.569, 10.115], [5.862, 4.378, 5.319], [6.997, 8.961, 4.275], [9.664, 7.558, 6.19], [0.674, 6.597, 1.489], [8.274, 0.973, 0.586], [0.707, 2.301, 5.655], [8.368, 4.603, 6.123], [7.331, 0.601, 4.089], [7.258, 9.001, 10.382], [10.541, 7.83, 3.632], [8.902, 0.552, 8.633], [7.503, 6.581, 3.581], [7.016, 9.514, 7.764], [5.303, 10.381, 5.514], [1.439, 5.18, 6.003], [7.083, 0.892, 6.94], [2.147, 9.691, 0.788], [5.051, 7.343, 4.175], [8.285, 3.977, 3.559], [9.035, 2.141, 5.229], [3.414, 1.88, 9.732], [9.899, 0.079, 3.615], [3.365, 5.674, 3.16], [2.657, 7.261, 5.184], [6.531, 4.808, 7.927], [0.939, 8.405, 9.808], [3.022, 7.12, 0.48], [1.383, 5.82, 9.895], [5.663, 7.591, 9.41], [3.859, 5.684, 7.138], [1.845, 7.257, 7.623], [6.699, 2.643, 2.178], [4.744, 0.286, 8.124], [4.661, 9.063, 0.581], [2.965, 1.087, 4.235], [10.506, 4.345, 4.775]], "P": [[4.746, 1.356, 9.327], [3.326, 1.808, 5.496], [9.431, 7.723, 7.674], [7.792, 3.659, 2.152]], "Si": [[7.036, 8.36, 8.866], [10.356, 0.924, 9.234], [1.202, 3.802, 5.095], [7.572, 6.523, 1.989], [5.918, 8.229, 0.051], [2.556, 6.281, 6.507], [3.518, 7.129, 3.833], [6.156, 10.366, 4.099], [1.837, 6.004, 0.54], [8.829, 0.645, 4.67], [8.664, 2.378, 10.82], [6.247, 3.84, 9.232], [2.869, 4.217, 2.61], [10.438, 7.61, 2.069], [6.576, 7.425, 4.605], [9.062, 3.719, 4.988], [5.537, 0.567, 6.705], [8.193, 10.638, 7.433], [6.823, 5.109, 6.332], [3.246, 8.564, 1.196], [0.981, 7.056, 8.939], [1.031, 0.949, 6.543], [0.71, 9.498, 0.051]]}}, "structure_relaxed_by_dft": {"cubic_cell_side_angstrom": 10.93, "positions_angstrom": {"Li": [[5.482, 3.522, 3.716], [10.619, 6.331, 5.013], [3.724, 3.543, 10.804], [4.783, 5.949, 8.778], [4.449, 4.08, 6.475], [9.507, 10.843, 1.685], [0.931, 0.581, 4.02], [3.98, 1.235, 2.711]], "Mg": [[6.45, 0.844, 1.289], [10.354, 9.248, 5.047]], "O": [[7.263, 4.989, 1.594], [4.02, 3.143, 2.512], [9.047, 7.004, 1.53], [0.481, 1.079, 8.06], [0.715, 10.584, 5.719], [10.591, 9.048, 1.214], [9.029, 3.326, 1.275], [10.092, 2.317, 10.047], [1.592, 3.811, 3.5], [5.563, 0.822, 10.505], [4.838, 1.869, 5.941], [9.542, 9.214, 8.077], [6.384, 7.302, 1.261], [0.078, 10.871, 10.401], [3.137, 8.343, 2.796], [2.967, 3.3, 5.518], [8.961, 10.513, 5.969], [2.369, 4.586, 1.061], [8.078, 7.251, 8.311], [5.582, 2.493, 8.587], [5.426, 10.785, 2.744], [7.604, 3.273, 10.01], [10.376, 6.808, 8.482], [2.676, 1.106, 6.737], [6.805, 6.767, 6.071], [5.181, 4.583, 10.128], [5.884, 4.379, 5.325], [7.009, 8.984, 4.288], [9.676, 7.587, 6.206], [0.673, 6.609, 1.5], [8.282, 0.981, 0.587], [0.717, 2.303, 5.677], [8.391, 4.622, 6.123], [7.347, 0.603, 4.12], [7.275, 9.023, 10.41], [10.563, 7.853, 3.639], [8.928, 0.553, 8.653], [7.515, 6.599, 3.589], [7.022, 9.536, 7.786], [5.323, 10.408, 5.533], [1.457, 5.183, 6.023], [7.107, 0.886, 6.964], [2.151, 9.712, 0.791], [5.064, 7.359, 4.188], [8.337, 3.989, 3.557], [9.058, 2.151, 5.245], [3.428, 1.89, 9.733], [9.918, 0.08, 3.628], [3.369, 5.698, 3.169], [2.668, 7.275, 5.201], [6.558, 4.809, 7.936], [0.946, 8.444, 9.818], [3.022, 7.14, 0.488], [1.371, 5.847, 9.926], [5.672, 7.611, 9.437], [3.883, 5.697, 7.144], [1.849, 7.256, 7.645], [6.729, 2.651, 2.201], [4.768, 0.292, 8.152], [4.674, 9.08, 0.589], [2.986, 1.083, 4.26], [10.546, 4.349, 4.799]], "P": [[4.763, 1.363, 9.348], [3.335, 1.806, 5.521], [9.44, 7.753, 7.687], [7.82, 3.668, 2.164]], "Si": [[7.046, 8.383, 8.89], [10.379, 0.927, 9.263], [1.216, 3.806, 5.113], [7.591, 6.535, 1.995], [5.932, 8.248, 0.053], [2.568, 6.292, 6.524], [3.529, 7.151, 3.847], [6.175, 10.396, 4.114], [1.835, 6.023, 0.544], [8.85, 0.651, 4.691], [8.681, 2.386, 10.844], [6.269, 3.849, 9.247], [2.882, 4.237, 2.617], [10.463, 7.626, 2.071], [6.59, 7.442, 4.617], [9.095, 3.73, 4.998], [5.56, 0.566, 6.727], [8.221, 10.649, 7.458], [6.843, 5.118, 6.34], [3.254, 8.586, 1.203], [0.978, 7.084, 8.962], [1.033, 0.949, 6.568], [0.714, 9.524, 0.047]]}}, "run_times": ["melt and quench on the learned potential PET-MAD-S 1.6 (with VASP's single points, to correct its pressure), 6 runs (98 to 101 atoms): 7,318 to 8,178 s each on 4 vCPUs (AMD EPYC).", "r²SCAN+rVV10 relaxation in VASP, 6 runs (98 to 101 atoms): 190 to 360 s each on 16 vCPUs (AMD EPYC, Intel Xeon).", "r²SCAN response to a field in VASP, 4 runs (98 to 101 atoms): 604 to 1,355 s each on 16 vCPUs (AMD EPYC, Intel Xeon).", "r²SCAN+rVV10 force constants in VASP, 4 runs (98 to 101 atoms): 477 to 786 s each on 16 vCPUs (AMD EPYC, Intel Xeon).", "r²SCAN+rVV10 elastic constants in VASP, 6 runs (98 to 101 atoms): 766 to 1,385 s each on 16 vCPUs (AMD EPYC, Intel Xeon).", "HSE06 levels in VASP, 4 runs (98 to 101 atoms): 104 to 130 s each on 16 vCPUs (AMD EPYC).", "r²SCAN optical spectrum in VASP, 4 runs (98 to 101 atoms): 330 to 599 s each on 16 vCPUs (AMD EPYC).", "r²SCAN response to a field in VASP (again, by damped steps, as the Born charges had missed their sum rule) (99 atoms): 1,253 s on 16 vCPUs (AMD EPYC)."]}